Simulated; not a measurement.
{"formula": "Bi4Se5S", "space_group": "C2/m", "property": "spin–orbit splittings at the band edges", "method": {"name": "r²SCAN with spin–orbit coupling", "program": "dft", "known_error": "In our tests on 11 semiconductors with no atom heavier than tellurium, r²SCAN's split-off energies were typically 5% under the measured ones (in Carrier and Wei, arXiv:cond-mat/0403409), while its gaps are usually too narrow, and its spin splittings have had only one test against measurement (Sakano et al., arXiv:1205.3005)."}, "notes": ["The bands, and so the gap, were made self-consistent with spin–orbit coupling, with no atom moved.", "The remaining notes are on the crystal's structure and ground state.", "Without spin–orbit coupling, the gap in r²SCAN+rVV10 of a compound of Pb, Bi or Po can be far wider than the real one, as it is in PbTe and Bi₂Te₃.", "With spin–orbit coupling a gap in r²SCAN+rVV10 is usually too narrow, so it needn't be nearer the real one than the gap without."], "structure": {"cell": {"a": 18.18, "b": 4.14, "c": 8.152, "beta": 104.35}, "sites": [["Bi", "4i", 0.1759, 0, 0.591], ["Bi", "4i", 0.485, 0, 0.2377], ["Se", "2a", 0, 0, 0], ["Se", "4i", 0.3333, 0, 0.6702], ["Se", "4i", 0.3331, 0, 0.156], ["S", "2c", 0, 0, 0.5]], "relaxed_in": "r²SCAN+rVV10", "starting_structure": "a calculated one from the Alexandria database"}, "values": {"r²SCAN_gap_without_the_coupling_eV": 0.32, "r²SCAN_gap_with_the_coupling_eV": 0.0}, "ground_state": {"method": "r²SCAN+rVV10", "program": "dft", "energy_above_hull_meV_per_atom": 87, "magnetic_order": "none"}, "notes_on_the_results": {"notes": ["With the coupling any gap is under 0.05 eV in this functional, so there are no band edges to tell of.", "HSE06 with the coupling keeps a gap, of 0.08 eV."]}, "run_times": {"this_property": ["r²SCAN single point, 2 runs (10 atoms): 11 s (36 k-points) and 20 s (135 k-points) on 4 vCPUs (AMD EPYC).", "r²SCAN single point with band energies, 2 runs (10 atoms, 96 k-points): 12 s (bands at 48 k-points) and 16 s (bands at 158 k-points) on 16 vCPUs (AMD EPYC).", "r²SCAN single point with band energies, 2 runs (10 atoms, 96 k-points): 22 s (bands at 15 k-points) and 24 s (bands at 30 k-points) on 4 vCPUs (AMD EPYC).", "r²SCAN+SOC single point with band energies (10 atoms, 60 k-points, with a search for the band edges over many further k-points): 21 s on 16 vCPUs (AMD EPYC).", "Together these used 18 vCPU-minutes."]}}